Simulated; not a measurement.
{"formula": "Sc2Cu5Zn12", "space_group": "R-3m", "property": "optical response and colour of a metal", "method": {"name": "r²SCAN", "program": "dft", "known_error": "In our tests on 21 metals, its reflectance near 633 nm missed the measured one by 4 percentage points in the median, but by 19 to 28 in copper, TiN and AuAl₂, and in an earlier test by 38 in VN."}, "notes": ["The spectrum is that of independent particles, without local fields or spin–orbit coupling. The free electrons' damping isn't calculated, but taken as 0.1 eV. The transitions between bands are smeared by 0.1 eV, and their lifetimes, which would smooth peaks and dips, are left out.", "A reflectance is a flat surface's at normal incidence, and the colour is that of its mirror reflection in daylight. They and ε are means over polarisations. The film is free-standing and has that mean ε, and the sunlight is AM1.5G. The sphere is far smaller than the wavelength, and a value for a range is a mean over photon energy. The dip is the lowest clear local minimum from 390 to 750 nm, and its place is only rough.", "r²SCAN puts the filled d bands of Cu too high, so any transitions from them begin too low, in a true metal by some tenths of an eV.", "The lowest plasmon is taken as the first energy at which ε₁ rises through zero with an ε₂ under 2, or under 5 if that zero is sharp. The strongest peak of energy loss can lie far higher. Over 8 eV ε₁ often grazes zero, so the plasmon can be many eV wide, and another zero could have counted. Its energy hasn't been tested against measurement."], "values": {"unscreened_plasma_energy_of_free_electrons_eV": 4.45, "least_unscreened_plasma_energy_over_polarisations_eV": 4.16, "polarisation_of_plasmon_and_onset": "along c", "lowest_plasmon_eV": 12.92, "interband_onset_eV": null, "reflectance_percent": {"450 nm": 39, "550 nm": 54, "633 nm": 64, "650 nm": 65}, "permittivity_at_633_nm": {"ε1": -8.7, "ε2": 12}, "dip_in_reflectance": {"wavelength_nm": 450, "reflectance_percent": 39}, "interband_ε2": {"0.5 eV": 164, "0.75 eV": 85, "1 eV": 47, "1.25 eV": 28, "1.5 eV": 17, "2 eV": 12, "3 eV": 15, "5 eV": 5.7}, "plasmonic_quality_−ε1/ε2_at_633_nm": 0.71, "colour_CIELAB": {"L*": 79, "a*": 3, "b*": 15, "C*": 15}, "sunlight_absorbed_by_an_opaque_piece_percent": 32, "daylight_through_a_10_nm_film_percent": 36, "width_of_hyperbolic_range_eV": 0.0, "absorption_of_a_small_sphere_in_water_um2_per_um3": {"400 to 700 nm": 19, "700 to 1350 nm": 3.6}, "mean_interband_ε2_from_800_to_2500_nm": 60}, "structure": {"cell": {"a": 8.597, "c": 12.652}, "sites": [["Sc", "6c", 0, 0, 0.3318], ["Cu", "6c", 0, 0, 0.1009], ["Cu", "9d", 0.5, 0, 0.5], ["Zn", "18f", 0.2949, 0, 0], ["Zn", "18h", 0.1665, 0.8335, 0.1822]], "relaxed_in": "r²SCAN", "starting_structure": "a calculated one from the Alexandria database"}, "ground_state": {"method": "r²SCAN", "program": "dft", "energy_above_hull_meV_per_atom": 3, "magnetic_order": "none"}, "notes_on_the_results": {"notes": ["The free electrons' plasma energy is 4.45 eV (4.2 across c and 5.0 along c). The plasmon is given for light polarised along c, where the crystal conducts best. That polarisation's ε₁ first rises through zero at 2.51 eV, but with an ε₂ of 9.7 that is too damped to count as a plasmon. The lowest zero that is sharp, or has little loss, is the plasmon at 12.92 eV.", "Up to 8 eV, the mean ε₂ of the transitions between bands has a local peak of 20 at 3.3 eV. For light polarised along c, the ε₂ of the transitions between bands is already over 1 at 0.3 eV, the lowest energy that is looked at, so no onset is given. A clear window, in which it stays under 1 just above the plasmon, is looked for only where the plasmon lies under 5 eV.", "Between 0.5 and 5 eV, a small sphere of it in water absorbs with its most prominent peak at 2.52 eV, where its cross-section for each volume is 26 μm² per μm³ and ε is −1.8 + 9.9i for the polarisation that absorbs most. By 5 eV that cross-section has risen further, to 78. The sphere's plasmon needs ε₁ near −3.5 and a small ε₂.", "From 3.12 eV to 3.36 eV, ε₁ is negative for one polarisation and positive for another, and that is the widest of several such stretches. But to count as hyperbolic it has to be larger in size than ε₂ in both, and no such range is 0.05 eV wide. Within that stretch it comes nearest at 3.25 eV, where ε is 2.7 + 19i across c and −2.9 + 20i along c."]}, "run_times": {"this_property": ["r²SCAN single point with independent-particle optics (19 atoms, 256 k-points, 226 bands, k·p interpolation between the k-points): 4.2 min on 4 vCPUs (AMD EPYC)."]}}